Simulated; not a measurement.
{"formula": "La2CoAuN", "space_group": "P4/mmm", "property": "optical response and colour of a metal", "method": {"name": "r²SCAN", "program": "dft", "known_error": "In our tests on 21 metals, its reflectance near 633 nm missed the measured one by 4 percentage points in the median, but by 19 to 28 in copper, TiN and AuAl₂, and in an earlier test by 38 in VN."}, "notes": ["The spectrum is that of independent particles, without local fields or spin–orbit coupling. The free electrons' damping isn't calculated, but taken as 0.1 eV. The transitions between bands are smeared by 0.1 eV, and their lifetimes, which would smooth peaks and dips, are left out.", "A reflectance is a flat surface's at normal incidence, and the colour is that of its mirror reflection in daylight. They and ε are means over polarisations. The film is free-standing and has that mean ε, and the sunlight is AM1.5G. The sphere is far smaller than the wavelength, and a value for a range is a mean over photon energy.", "r²SCAN puts the filled d bands of Au too high, so any transitions from them begin too low, in a true metal by some tenths of an eV. These are the figures of the magnetic order that is given, and can change much with that order. The plasma energy and colour can be far off if the moments are false. r²SCAN misplaces the f levels of La, so the transitions from or to them are unreliable.", "The lowest plasmon is taken as the first energy at which ε₁ rises through zero with an ε₂ under 2, or under 5 if that zero is sharp. The strongest peak of energy loss can lie far higher. Over 8 eV ε₁ often grazes zero, so the plasmon can be many eV wide, and another zero could have counted. Its energy hasn't been tested against measurement.", "The remaining notes are on the crystal's structure and ground state.", "r²SCAN can give a metal moments that are too large, or that the real one lacks, and can choose the wrong order.", "r²SCAN puts the magnetic metals Cr, Fe and Co too low in energy beside many of their compounds, so this crystal's energy above the hull may be too high."], "structure": {"cell": {"a": 5.272, "c": 3.682}, "sites": [["La", "2e", 0, 0.5, 0.5], ["Co", "1a", 0, 0, 0], ["Au", "1c", 0.5, 0.5, 0], ["N", "1b", 0, 0, 0.5]], "relaxed_in": "r²SCAN", "starting_structure": "a calculated one from the Alexandria database"}, "values": {"unscreened_plasma_energy_of_free_electrons_eV": 3.49, "polarisation_of_plasmon_and_onset": "along c", "lowest_plasmon_eV": 10.55, "interband_onset_eV": null, "reflectance_percent": {"450 nm": 45, "550 nm": 53, "633 nm": 53, "650 nm": 53}, "permittivity_at_633_nm": {"ε1": -2.4, "ε2": 16}, "interband_ε2": {"0.5 eV": 45, "0.75 eV": 31, "1 eV": 30, "1.25 eV": 29, "1.5 eV": 18, "2 eV": 15, "3 eV": 7.1, "5 eV": 7.0}, "plasmonic_quality_−ε1/ε2_at_633_nm": 0.16, "colour_CIELAB": {"L*": 77, "a*": 0, "b*": 7, "C*": 7}, "sunlight_absorbed_by_an_opaque_piece_percent": 45, "daylight_through_a_10_nm_film_percent": 34, "width_of_hyperbolic_range_eV": null, "absorption_of_a_small_sphere_in_water_um2_per_um3": {"400 to 700 nm": 26, "700 to 1350 nm": 6.7}, "mean_interband_ε2_from_800_to_2500_nm": 29}, "ground_state": {"method": "r²SCAN", "program": "dft", "energy_above_hull_meV_per_atom": 109, "magnetic_order": "antiferromagnetic"}, "notes_on_the_results": {"notes": ["The free electrons' plasma energy is 3.49 eV (3.1 across c and 4.1 along c). The plasmon is given for light polarised along c, where the crystal conducts best. That polarisation's ε₁ first rises through zero at 0.81 eV, but with an ε₂ of 33 that is too damped to count as a plasmon. The lowest zero that is sharp, or has little loss, is the plasmon at 10.55 eV.", "Up to 8 eV, the mean ε₂ of the transitions between bands has a local peak of 8.0 at 4.5 eV. For light polarised along c, the ε₂ of the transitions between bands is already over 1 at 0.3 eV, the lowest energy that is looked at, so no onset is given. A clear window, in which it stays under 1 just above the plasmon, is looked for only where the plasmon lies under 5 eV.", "At 633 nm, depending on the polarisation, it reflects 51% across c and 59% along c, a contrast of 9 points by the unrounded values.", "Between 0.5 and 5 eV, a small sphere of it in water absorbs with its most prominent peak at 3.24 eV, where its cross-section for each volume is 50 μm² per μm³ and ε is −1.5 + 5.0i for the polarisation that absorbs most. The sphere's plasmon needs ε₁ near −3.5 and a small ε₂.", "From 5.87 eV to 6.88 eV, ε₁ is negative for one polarisation and positive for another, and that is the widest of several such stretches. But to count as hyperbolic it has to be larger in size than ε₂ in both, and no such range is 0.05 eV wide. Within that stretch it comes nearest at 6.32 eV, where ε is 1.2 + 5.5i across c and −1.7 + 6.4i along c.", "The order of its spins splits polarisations that the structure makes alike, so its contrast between polarisations and any hyperbolic range may owe something to that order, and aren't given as values."]}, "run_times": {"this_property": ["r²SCAN single point with independent-particle optics (10 atoms, 420 k-points, 210-point k-mesh for the optics, 182 bands, k·p interpolation between the k-points, spin-polarised): 88 s on 16 vCPUs (AMD EPYC)."]}}